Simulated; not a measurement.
{"formula": "LiSr2CuN2", "space_group": "P4_2/mnm", "property": "electric field gradients and quadrupole couplings", "method": {"name": "r²SCAN", "program": "dft", "known_error": "In our tests on 74 crystals, 83 quadrupole couplings of various elements lay typically 10% from the measured ones, and within 25% four times in five, though small ones can be far off."}, "notes": ["The gradients are for atoms at rest. Vzz is the tensor's principal value of largest size. A coupling is the size of eQVzz/h, for the isotope's tabulated quadrupole moment Q (Stone, IAEA, INDC(NDS)-0833, 2021)."], "caution": "Some of these results are doubtful; see the notes after them.", "structure": {"cell": {"a": 5.406, "c": 7.245}, "sites": [["Li", "2a", 0, 0, 0], ["Sr", "4d", 0, 0.5, 0.25], ["Cu", "2b", 0, 0, 0.5], ["N", "4f", 0.2551, 0.2551, 0]], "relaxed_in": "r²SCAN", "starting_structure": "a calculated one, made by putting other elements into a structure from the Materials Project or the Crystallography Open Database and relaxing it with the learned potential PET-OMat"}, "values": {"sites": {"Li": {"Vzz_1e21_V_per_m2": -0.68, "asymmetry": 0.05, "isotope": "7Li", "quadrupole_coupling_size_MHz": 0.661, "highest_NQR_line_MHz": 0.331}, "Sr": {"Vzz_1e21_V_per_m2": -8.77, "asymmetry": 0.0, "isotope": "87Sr", "quadrupole_coupling_size_MHz": 64.7, "highest_NQR_line_MHz": 10.8}, "Cu": {"Vzz_1e21_V_per_m2": -11.8, "asymmetry": 0.01, "Vzz_axis": "at right angles to c (towards a neighbouring N)", "isotope": "63Cu", "quadrupole_coupling_size_MHz": 62.8, "highest_NQR_line_MHz": 31.4}, "N": {"Vzz_1e21_V_per_m2": 2.57, "asymmetry": 0.88, "isotope": "14N", "quadrupole_coupling_size_MHz": 1.27, "highest_NQR_line_MHz": 1.23}}}, "ground_state": {"method": "r²SCAN", "program": "dft", "energy_above_hull_meV_per_atom": 0, "magnetic_order": "none"}, "notes_on_the_results": {"notes": ["Among the atoms of Cu, Vzz lies along 2 different directions.", "By Löwdin's projections, Cu's d orbitals hold 9.58 electrons, and dxy + dx²−y² − (dxz + dyz)/2 − dz² is +0.29, with z along the axis of Vzz. These counts move charge from anions to cations, so they compare only between sites with like neighbours, and to about 0.03 electron. A positive imbalance makes Vzz more positive, but uneven p orbitals, which aren't counted, often outweigh it.", "Where the asymmetry is near 1, Vzz's sign and axis say little.", "The remaining notes are on the crystal's structure and ground state.", "At its size, the gap in r²SCAN is typically 20 to 40% too narrow, by our tests, and can be under half the real one."]}, "run_times": {"this_property": ["r²SCAN single point with electric field gradients (12 atoms, 245 k-points): 14 s on 4 vCPUs (Intel Xeon).", "r²SCAN single point (12 atoms, 245 k-points): 17 s on 4 vCPUs (Intel Xeon).", "Together these used 2.1 vCPU-minutes."]}}